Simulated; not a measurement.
{"formula": "LaMg16Al12", "space_group": "I-43m", "property": "Bader charges", "method": {"name": "r²SCAN, with Bader's analysis of the density", "program": "our DFT code", "known_error": "In our tests on over 100 crystals, our DFT code's and VASP's mean charges of an element differed by 0.01 e in the median, and by about 0.3 e at most, in perchlorates, where our DFT code's match a calculation with all the electrons."}, "notes": ["A Bader charge is not an oxidation state: in a salt it's usually smaller, and in an alloy it also counts how the atoms share the space.", "Our own script averages the atoms' charges, and gives any maximum of the density on a bond between two like atoms of a non-metal or metalloid to those atoms.", "Electrons between the atoms, as in an electride, count as an atom's unless the density has a maximum there."], "caution": "The crystal's structure or ground state is in some doubt; see the notes after the results.", "values": {"mean_charges_e": {"La": 0.98, "Mg": 1.36, "Al": -1.89}, "mean_basin_volumes_Å3": {"La": 23.2, "Mg": 8.4, "Al": 35.5}}, "structure": {"cell": {"a": 10.53}, "sites": [["La", "2a", 0, 0, 0], ["Mg", "8c", 0.1825, 0.1825, 0.1825], ["Mg", "24g", 0.1413, 0.1413, 0.4612], ["Al", "24g", 0.0917, 0.0917, 0.7204]], "relaxed_in": "r²SCAN", "starting_structure": "a calculated one from the Materials Project"}, "ground_state": {"method": "r²SCAN", "program": "our DFT code", "energy_above_hull_meV_per_atom": 11, "magnetic_order": "none"}, "notes_on_the_results": {"notes": ["The remaining notes are on the crystal's structure and ground state.", "Learned potentials relaxed some other structures of this formula and put them higher, and DFT didn't calculate them, so one may still be lower."]}, "run_times": {"this_property": ["Our DFT code, r²SCAN single point with Bader charges (29 atoms, 6×6×6 k-mesh): 19 s on 16 vCPUs (AMD EPYC)."]}}